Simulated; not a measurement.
{"formula": "Na2CuCrF7", "space_group": "Pnma", "property": "surface energy and band edges", "of": {"face": "(1 0 0)", "terminations": ["2 Na (out of Na2Cu2F2), with 2 F at 1.26 Å beneath it as cut", "Cu2F2 (out of Na2Cu2F2), with 2 F at 1.26 Å beneath it as cut"]}, "method": {"name": "r²SCAN+U (U = 1 eV on Cr) on a slab", "program": "dft"}, "notes": ["The cut shares one plane's atoms unevenly between the two sides, and a face that ends in a whole plane can have very different values.", "The cut breaks 18.9 Na–F (2.38 to 3.07 Å) and 7.5 Cu–F (1.91 to 2.19 Å) bonds per nm², for the two new faces together.", "The slab's two sides differ, so its energy and stress are their means, and any pair of numbers is in the order of the terminations.", "With a U, the d or f electrons at a face may have several states, and no other was sought.", "The slab is bare and stoichiometric. A learned potential (PET-OMat) chose its cut.", "The remaining notes are on the crystal's structure and ground state.", "r²SCAN+U can choose the wrong magnetic order, or give one to a crystal that really has none."], "caution": "Some of these results are doubtful; see the notes after them.", "values": {"mean_surface_energy_J_per_m2": null, "ionisation_energy_eV": null, "electron_affinity_eV": null}, "structure": {"cell": {"a": 10.31, "b": 7.033, "c": 7.535}, "sites": [["Na", "4a", 0, 0, 0], ["Na", "4c", 0.2509, 0.25, 0.2814], ["Cu", "4b", 0, 0, 0.5], ["Cr", "4c", 0.2391, 0.25, 0.7874], ["F", "4c", 0.0035, 0.25, 0.4058], ["F", "4c", 0.1552, 0.25, 0.0167], ["F", "4c", 0.3278, 0.25, 0.5608], ["F", "8d", 0.1223, 0.0494, 0.7333], ["F", "8d", 0.1469, 0.5453, 0.3506]], "relaxed_in": "r²SCAN+U (U = 1 eV on Cr)", "starting_structure": "a calculated one from the Materials Project", "slab": {"atoms": 176, "thickness_A": 20.6, "surface_cell": {"a": 10.31, "b": 10.3, "gamma": 86.1}}}, "ground_state": {"method": "r²SCAN+U", "program": "dft", "energy_above_hull_meV_per_atom": 8, "magnetic_order": "antiferromagnetic"}, "notes_on_the_results": {"notes": ["As cut, the slab has an electric field inside, from a polar cut or from charge that passes between its sides, and it wasn't relaxed. Another termination of this face needn't have one. Such a field tilts a slab's levels, and makes its energy depend on its thickness. So its figures are unreliable, and none is given as a value.", "The remaining notes are on the crystal's structure and ground state.", "In its magnetic order, a distortion shifts atoms by up to 0.02 Å, which is averaged out in the structure that is given.", "The crystal has moments on Cu, which has no U, and in our tests on such compounds the gap in r²SCAN+U was typically a third of HSE06's."], "on_the_method": {"known_error": "None applies, since it gives no value."}}, "run_times": {"this_property": ["The learned potential PET-OMat, first guess at the structure, which DFT may not use (88 atoms): 21 s on 4 vCPUs (AMD EPYC).", "The learned potential PET-OMat, screening and relaxations of candidate slabs, 7 runs: from 12 s (at most 96 atoms) to 16 min (at most 200 atoms, 5 faces) on 16 vCPUs (AMD EPYC), summing to 48 min.", "r²SCAN+U relaxation in a fixed cell, 7 runs (spin-polarised, cell with vacuum): from 3.1 min (88 atoms, 4 k-points, 10 steps) to 36 min (176 atoms, 9 k-points, 6 steps) on 16 vCPUs, summing to 1.8 h.", "r²SCAN+U relaxation in a fixed cell, 5 runs (264 atoms, spin-polarised, cell with vacuum): from 26 min (4 k-points, 7 steps) to 35 min (6 k-points, 6 steps) on 32 vCPUs (Intel Xeon), summing to 2.6 h.", "r²SCAN+U single point, 27 runs (spin-polarised): from 44 s (88 atoms, 4 k-points, cell with vacuum) to 39 min (264 atoms, 6 k-points, cell with vacuum) on 16 vCPUs, summing to 5.2 h.", "r²SCAN+U single point, 3 runs (spin-polarised, cell with vacuum): from 24 min (176 atoms, 36 k-points) to 43 min (264 atoms, 16 k-points) on 32 vCPUs (Intel Xeon), summing to 1.7 h.", "r²SCAN+U single point with band energies, 2 runs (264 atoms, 6 k-points, bands at 14 k-points, spin-polarised, cell with vacuum): 30 to 51 min each on 32 vCPUs (Intel Xeon).", "r²SCAN+U single point with band energies, 6 runs (spin-polarised): from 20 s (88 atoms, 4 k-points, bands at 1 k-point) to 62 min (264 atoms, 4 k-points, bands at 14 k-points, cell with vacuum) on 16 vCPUs, summing to 3.1 h.", "HSE06 single point with band energies (88 atoms, 4 k-points, bands at 2 k-points, spin-polarised): 1.8 min on 32 vCPUs (AMD EPYC).", "HSE06 single point, out of memory, 4 runs (176 atoms, 4 k-points, spin-polarised, cell with vacuum): 67 s to 3.9 min each on 16 vCPUs, summing to 11 min.", "HSE06 single point (88 atoms, 4 k-points, spin-polarised, cell with vacuum): 22 min on 16 vCPUs (Intel Xeon).", "Together these used 363 vCPU-hours.", "These runs were for 9 cuts of its faces together."]}}